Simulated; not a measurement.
{"formula": "RaTe2", "space_group": "C2/c", "property": "refractive index and optical absorption", "method": {"name": "r²SCAN+rVV10 by independent particles, moved to HSE06's gap, without excitons, local fields, phonons or spin–orbit coupling", "program": "dft", "known_error": "In our tests on 54 crystals with direct gaps over 1.2 eV, it missed the refractive index measured below the gap by 3% on average, while Abbe numbers were about a quarter too high, and absorption near the edge was often only half the measured."}, "notes": ["Local fields, which are strong in a molecule or a molecular ion, would lower the index most along its bonds, and can halve the birefringence. If p, d or f levels of Te form a band edge, spin–orbit coupling mixes them, which can brighten a weak or forbidden transition, though not one that parity forbids, and can shrink the spread between polarisations.", "The onsets share the error of HSE06's gap. In our tests on 150 semiconductors to which it gave 1 to 4 eV, HSE06 missed the measured gap by 0.3 eV on average, and was up to about 1 eV too narrow in ionic ones.", "Coordinates of k are in the reciprocal axes of the conventional cell.", "The remaining notes are on the crystal's structure and ground state.", "Nearly all the compounds of Ra from which the hull is built are copies of like elements' compounds, so a missing competing phase is likelier than usual.", "Without spin–orbit coupling, a narrow gap in r²SCAN+rVV10 of a compound of Sb, Te, Hg or Tl can be too wide as well as too narrow.", "With spin–orbit coupling a gap in r²SCAN+rVV10 is usually too narrow, so it needn't be nearer the real one than the gap without."], "caution": "Some of these results are doubtful; see the notes after them.", "structure": {"cell": {"a": 10.875, "b": 5.334, "c": 10.07, "beta": 117.46}, "sites": [["Ra", "4e", 0, 0.1153, 0.25], ["Te", "8f", 0.1538, 0.3851, 0.0314]], "relaxed_in": "r²SCAN+rVV10", "starting_structure": "a guess, made by putting other elements into another crystal's structure, with its cell estimated from like compounds, by learned potentials and a fit to DFT's volumes"}, "values": {"refractive_index_at_long_wavelengths": 3.08, "electronic_permittivity": 10.1, "refractive_index_at_589_nm": 2.2, "refractive_index_at_589_nm_by_polarisation": {"along a": 2.39, "along b": 1.88, "perpendicular to the ab plane": 2.34}, "birefringence_at_long_wavelengths": 1.889, "birefringence_at_589_nm": 0.509, "abbe_number": null, "onset_of_direct_absorption_at_1_per_μm_eV": 1.3, "onset_above_band_gap_eV": 0.26, "onset_of_direct_absorption_at_10_per_μm_eV": 1.45, "direct_absorption_at_589_nm_per_μm": 31, "efficiency_of_an_ideal_solar_cell_0.5_μm_thick_by_direct_absorption_percent": 25.7}, "ground_state": {"method": "r²SCAN+rVV10", "program": "dft", "energy_above_hull_meV_per_atom": 31, "magnetic_order": "none"}, "notes_on_the_results": {"notes": ["Every transition is moved up by 0.44 eV, which makes the least direct gap 1.11 eV, as in HSE06. The band gap in HSE06 is 1.04 eV, and without phonons nothing is absorbed between the two.", "The transition across r²SCAN+rVV10's least direct gap, at the zone-boundary point k = (0.5, 0.5, −0.5), is forbidden or nearly so: its Kane energy 2|p|²/m is under 0.01 eV. The first transition at that point whose mean Kane energy is 1 eV or more lies 0.21 eV higher.", "Some polarisation reaches 1 per μm at 1.28 eV, and at 1.62 eV all of them do, a spread of 0.34 eV. The first polarisation lies at 4° from a and the last perpendicular to the ab plane, 86° apart.", "Up to 8 eV, the mean ε₂, smoothed by 0.1 eV, has peaks of 21 at 1.7 eV, 7.2 at 3.5 eV and 7.4 at 5.9 eV.", "Light of 589 nm lies above the direct gap, so the index there is the real part of a complex one, which we haven't tested and which can change fast with the wavelength. The mean index doesn't rise from 656 nm to 486, where it is 2.22 and 2.10, so it has no Abbe number.", "The mean indices, the absorption, its onsets and the efficiency are from n and k averaged over the three principal polarisations, whose permittivities are the eigenvalues of the complex tensor. The electronic permittivity is the mean of those eigenvalues in the static limit, and so needn't be the mean index squared. At 589 nm the three polarisations have indices of 1.88, 2.34 and 2.39, and coefficients 4πk/λ of 22, 1.9 and 71 per μm. The onsets that are given for single polarisations are for linear ones, which needn't be these. Where the polarisations differ much, a real film or powder can be far from their mean, depending on its grains' size and orientation. Strong transitions at lower photon energies push at least one polarisation's ε₁ near or below zero there. Local fields and those transitions' lifetimes would move and weaken that resonance, so the values at this wavelength are only rough.", "Sunlight (AM1.5G) offers 46.1 mA/cm² above the band gap of 1.04 eV, of which a film 500 nm thick on a mirror, with no reflection at its front, absorbs 37.4 by direct transitions. With only the radiative loss of a perfect absorber with that gap, a film's efficiency would be 25.7%.", "Spin–orbit coupling, which is left out, narrows the least direct gap by 0.15 eV, and may move the onsets by as much.", "The remaining notes are on the crystal's structure and ground state.", "Another structure of this formula, one built by analogy with a form of BaTe₂, in space group I4/mcm, lies 22 meV per atom below the crystal."]}, "run_times": {"this_property": ["HSE06 single point with band energies (6 atoms, 64 k-points, bands at 4 k-points): 28 s on 16 vCPUs (Intel Xeon).", "r²SCAN+rVV10 single point with independent-particle optics, 2 runs (6 atoms, 128 k-points): 49 s (1 k-point for the optics, 22 empty bands) and 32 min (54 empty bands, k·p interpolation between the k-points) on 4 vCPUs (Intel Xeon).", "Together these used 2.3 vCPU-hours."]}}